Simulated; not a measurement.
{"formula": "Cs2AgVS4", "space_group": "Fddd", "property": "relaxed structure and ground state", "method": {"name": "vdW-DF-cx", "program": "VASP 6.6.1", "in_general": "The crystal is relaxed with density functional theory in VASP, a plane-wave PAW code, using vdW-DF-cx, a nonlocal van der Waals functional, with spin. DFT starts from a learned potential's guess (PET-MAD or PET-OMat) where that lies near the starting structure, and from the starting structure too where the guess goes far. A few collinear magnetic orders are tried wherever a moment survives, and the relaxation keeps the starting symmetry unless such an order lowers it. All this is at 0 K, for perfectly ordered crystals, without zero-point energy, spin–orbit coupling or a Hubbard U. VASP gives the energies, forces and stresses, and our own optimiser moves the atoms and the cell, with the stress corrected for the finite cutoff."}, "structure": {"origin_choice": 2, "cell": {"a": 5.759, "b": 13.864, "c": 23.913}, "sites": [["Cs", "16g", 0.125, 0.125, 0.4449], ["Ag", "8a", 0.125, 0.125, 0.125], ["V", "8b", 0.125, 0.125, 0.625], ["S", "32h", 0.0811, 0.2816, 0.9287]], "relaxed_in": "vdW-DF-cx", "starting_structure": "a measured one from the Crystallography Open Database", "before_relaxation": {"space_group": "Fddd", "origin_choice": 2, "cell": {"a": 5.846, "b": 13.943, "c": 24.241}, "sites": [["Cs", "16g", 0.125, 0.125, 0.446], ["Ag", "8a", 0.125, 0.125, 0.125], ["V", "8b", 0.125, 0.125, 0.625], ["S", "32h", 0.0788, 0.2821, 0.9278]]}}, "values": {"volume_Å3_per_atom": 29.83, "density_g_per_cm3": 3.85, "formation_energy_eV_per_atom": -1.043, "band_gap_eV": 1.41, "least_direct_gap_eV": 1.58, "magnetic_order": "none"}, "measured": ["Measured at an unlisted temperature: a = 5.846 Å, b = 13.943 Å and c = 24.241 Å (Tillinski et al., Zeitschrift für anorganische und allgemeine Chemie, 1998; COD 1509287). The relaxed volume is 3.4% smaller. In the measured cell, the relaxed fractional coordinates put every atom within 0.03 Å of its measured place."], "notes_on_the_results": {"notes": ["Relaxed Cs₂AgVS₄: space group Fddd, 16 atoms in the primitive cell, 29.83 Å³ per atom, 3.85 g/cm³", "Neighbours: Cs has 8 S at 3.43 to 3.83 Å. Ag has 4 S at 2.49 Å and 2 V at 2.88 Å [AgS₄ tetrahedron, angles 94 to 118°]. V has 4 S at 2.18 Å and 2 Ag at 2.88 Å [VS₄ tetrahedron, angles 107 to 114°]. S has 1 V at 2.18 Å, 1 Ag at 2.49 Å (V–S–Ag 76°) and 4 Cs at 3.43 to 3.83 Å.", "Formation energy: −1.043 eV per atom, from bcc Cs (space group Im-3m), fcc Ag (space group Fm-3m), bcc V (space group Im-3m) and orthorhombic S₈ (space group Fddd).", "Magnetism: no moments survive from a start with parallel spins.", "Band gap (vdW-DF-cx): 1.41 eV, indirect, from a point near k = (0.53, 0, 0) to Γ. The least direct gap is 1.58 eV, at a point near k = (0.5, 0, 0). Here k is in the reciprocal axes of the conventional cell."]}, "run_times": {"this_calculation": ["VASP, vdW-DF-cx single point, 2 runs (16 atoms): 97 s (48 k-points) and 2.7 min (15 k-points, spin-polarised, light settings) on 32 vCPUs.", "The learned potential PET-OMat, finite-difference Hessian to precondition DFT's relaxation (16 atoms): 11 s on 4 vCPUs (AMD EPYC).", "VASP, vdW-DF-cx relaxation (16 atoms, 15 k-points, 4 steps): 4.2 min on 32 vCPUs (Intel Xeon).", "VASP, vdW-DF-cx single point with band energies (16 atoms, 20 k-points, bands at 112 k-points): 5.3 min on 32 vCPUs (AMD EPYC).", "Together these used 7.4 vCPU-hours."]}}